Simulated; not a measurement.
{"formula": "MoCr5Ir6", "space_group": "Immm", "property": "altermagnetism and spin splitting", "method": {"name": "r²SCAN", "program": "dft", "known_error": "Its classing of a given order agreed with a second analysis for all 137 antiferromagnets in our tests, so it is as sure as the calculated order and structure."}, "notes": ["The values leave out spin–orbit coupling.", "The remaining notes are on the crystal's structure and ground state.", "r²SCAN puts the magnetic metals Cr, Fe and Co too low in energy beside many of their compounds, so one that has been made can seem unstable, most of all where that element is among its competing phases.", "r²SCAN can give a metal moments that are too large, or that the real one lacks, and can choose the wrong order.", "r²SCAN's large moments on Cr made several metals' volumes over 5% too large in our tests."], "values": {"is_altermagnet": false, "largest_spin_moment_within_a_sphere_μB": 2.74}, "structure": {"cell": {"a": 3.867, "b": 7.419, "c": 11.589}, "sites": [["Mo", "2a", 0, 0, 0], ["Cr", "2d", 0.5, 0, 0.5], ["Cr", "4i", 0, 0, 0.3343], ["Cr", "4j", 0.5, 0, 0.172], ["Ir", "4h", 0, 0.2525, 0.5], ["Ir", "8l", 0, 0.248, 0.167]], "relaxed_in": "r²SCAN", "starting_structure": "a calculated one from the Alexandria database"}, "ground_state": {"method": "r²SCAN", "program": "dft", "energy_above_hull_meV_per_atom": 24, "magnetic_order": "antiferromagnetic"}, "notes_on_the_results": {"notes": ["In the calculated order, spins are opposed in all of the Cr2–Cr3 pairs at 2.70 Å and in all of the Cr1–Cr2 pairs at 2.73 Å. An element's sites are numbered as they come in the structure. The real crystal's pattern can be another.", "It isn't an altermagnet, since a translation takes one spin's atoms to the other's, which makes the two spins' bands the same at every k-point. None of the orders that were searched is one."]}}